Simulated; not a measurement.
{"formula": "CaCF", "space_group": "C2/m", "property": "spin–orbit splittings at the band edges", "method": {"name": "r²SCAN with spin–orbit coupling", "program": "dft", "known_error": "In our tests on 11 semiconductors with no atom heavier than tellurium, r²SCAN's split-off energies were typically 5% under the measured ones (in Carrier and Wei, arXiv:cond-mat/0403409), while its gaps are usually too narrow, and its spin splittings have had only one test against measurement (Sakano et al., arXiv:1205.3005)."}, "notes": ["The bands, and so the gap, were made self-consistent with spin–orbit coupling, with no atom moved.", "The crystal has an inversion, which with time reversal keeps every level twofold, so no band's spins are split.", "Coordinates of k are in the reciprocal axes of the conventional cell.", "The remaining notes are on the crystal's structure and ground state.", "The gap in r²SCAN is typically 20 to 30% too narrow, by our tests."], "structure": {"cell": {"a": 6.716, "b": 3.851, "c": 6.878, "beta": 95.93}, "sites": [["Ca", "4i", 0.1462, 0, 0.2696], ["C", "4i", 0.448, 0, 0.07], ["F", "4i", 0.179, 0, 0.6126]], "relaxed_in": "r²SCAN", "starting_structure": "a calculated one from the Alexandria database"}, "values": {"r²SCAN_gap_without_the_coupling_eV": 4.01, "r²SCAN_gap_with_the_coupling_eV": 4.01, "valence_top_at": "near k = (0.56, 0, −0.33)", "conduction_bottom_at": "zone-boundary point k = (0.5, 0.5, 0)", "valence_spin_splitting_meV": 0, "valence_spin_splitting_coefficient_α_eV_Å": 0, "conduction_spin_splitting_meV": 0, "conduction_spin_splitting_coefficient_α_eV_Å": 0}, "ground_state": {"method": "r²SCAN", "program": "dft", "energy_above_hull_meV_per_atom": 63, "magnetic_order": "none"}, "notes_on_the_results": {"notes": ["Without the coupling, neither edge is a threefold level that lies clear of the other bands, so no split-off energy is given."]}, "run_times": {"this_property": ["r²SCAN+SOC single point with band energies (6 atoms, 108 k-points, with a search for the band edges over many further k-points): 7 s on 16 vCPUs (AMD EPYC)."]}}